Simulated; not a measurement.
{"formula": "GdLuO3", "space_group": "Pnma", "property": "band gap and magnetic moments under pressure", "method": {"name": "r²SCAN, from cells of slightly less and more volume with the shape and atoms relaxed, at 0 K", "program": "dft", "known_error": "In our tests of r²SCAN on nine mostly stiff crystals without moments, the gap's dE/d ln V was on average 1.0 eV from the measured one and its dE/dP 7 meV per GPa, though a soft crystal's error per GPa can be many times that, and those tests say nothing of a magnet's slopes."}, "notes": ["The remaining notes are on the crystal's structure and ground state.", "The gap in r²SCAN is typically 20 to 30% too narrow, by our tests.", "r²SCAN can choose the wrong magnetic order, or give one to a crystal that really has none."], "caution": "Some of these results are doubtful; see the notes after them.", "structure": {"cell": {"a": 5.905, "b": 8.263, "c": 5.632}, "sites": [["Gd", "4c", 0.0563, 0.25, 0.4805], ["Lu", "4a", 0, 0, 0], ["O", "4c", 0.4319, 0.25, 0.6406], ["O", "8d", 0.191, 0.5742, 0.6874]], "relaxed_in": "r²SCAN", "starting_structure": "a calculated one from the Materials Project"}, "values": {"gap_slope_with_pressure_meV_per_GPa": 4.9, "gap_slope_with_log_volume_eV": -0.76, "least_direct_gap_slope_with_log_volume_eV": null, "log_moment_slope_with_log_volume": 0.02, "hydrostatic_bulk_modulus_GPa": 157}, "ground_state": {"method": "r²SCAN", "program": "dft", "energy_above_hull_meV_per_atom": 46, "band_gap_eV": 4.31, "magnetic_order": "antiferromagnetic"}, "notes_on_the_results": {"notes": ["With 2% less and more volume (steps of 0.02 in ln V), and the shape and atoms relaxed, in the same magnetic order, the pressure changes by +3.27 and −3.00 GPa, which is a bulk modulus of 157 GPa. Each 1% of volume changes a by 0.20%, b by 0.52% and c by 0.28%.", "The r²SCAN gap changes by +13 meV when squeezed and by −17 meV when stretched, so dE/d ln V is −0.76 eV and dE/dP is 4.9 meV per GPa.", "The least direct gap changes by +14 meV when squeezed and by −32 meV when stretched. Those make no single slope. The squeezed side alone gives a dE/d ln V of −0.69 eV and the stretched side −1.58, and neither counts as a result.", "The integral of the spin density's size, which is 1.42 μB per atom, changes by −0.03% when squeezed and by +0.03% when stretched, so d ln m/d ln V is 0.02.", "A slope of under 1 eV in the volume is within the method's error, so even its sign is unsure.", "The remaining notes are on the crystal's structure and ground state.", "Another structure of this formula, one built by analogy with a form of GdErO₃, in space group C2, lies 35 meV per atom below the crystal."]}, "run_times": {"this_property": ["r²SCAN relaxation in a fixed cell, 6 runs (20 atoms, 150 k-points, spin-polarised): from 55 s (3 steps) to 89 s (4 steps) on 16 vCPUs (AMD EPYC), summing to 7.6 min.", "r²SCAN single point with band energies, 3 runs (20 atoms, 150 k-points, bands at 47 k-points, spin-polarised): 42 to 47 s each on 16 vCPUs (AMD EPYC), summing to 2.2 min.", "Together these used 2.6 vCPU-hours."]}}